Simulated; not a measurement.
{"formula": "MoF5", "space_group": "C2/c", "property": "orbital make-up of the electronic states", "method": {"name": "r²SCAN+U+rVV10 (U = 2.7 eV on Mo), with Löwdin's projections of the states", "program": "our DFT code", "known_error": "In our tests on eleven compounds of Cr to Ni, VASP's U, which acts on other orbitals than our DFT code's, gave the d states 1 to 9 points more of the valence edge, in one made the lowest empty state another band's, and moved the d states' centre up by up to 0.4 eV and the anion's p down by up to 0.6 in the five where those were compared, while another choice of orbitals often changes a share by 10 to 60% of itself."}, "notes": ["Our DFT code projects the states on free atoms' orbitals, made orthogonal by Löwdin's method, and our own script averages over energy, so counts and shares are approximate.", "A shell's centre is the mean energy of the middle 80% of its filled states, over all its element's atoms, and its marks are the means around their 10% and 90% points. Its count includes its share of the bonds, so a formally empty shell has one too.", "What a shell has below the lowest energy that is counted, as in the 2s bands of N, O and F, is left out, so its count can be short.", "Energies are from the valence-band top, and states are counted down to −12 eV. A shell may have gaps between its marks, so its centre is a mean and needn't be a level. Weight in a distant band can pull a mark far out, and the centre too.", "The U lowers the filled states of the shell that it acts on and raises the empty ones, so these figures depend on its size.", "The shares of the highest filled and the lowest empty state are means over any states that are degenerate with them. Those within 0.3 eV can differ, since a flatter band nearby can outweigh that state.", "The rest of the states lies in shells that aren't named, such as most elements' outer s, or in no orbital, as between the atoms. Most metals' empty p shells aren't projected on, so their neighbours' counts and shares take in part of that weight.", "The remaining notes are on the crystal's structure and ground state.", "r²SCAN+U+rVV10 can choose the wrong magnetic order, or give one to a crystal that really has none.", "A U can give moments to a compound with one d electron that really has none, as it does the metal SrVO₃, and VO₂, whose ions really pair."], "caution": "The crystal's structure or ground state is in some doubt; see the notes after the results.", "structure": {"cell": {"a": 5.181, "b": 9.119, "c": 7.228, "beta": 107.35}, "sites": [["Mo", "4c", 0.25, 0.25, 0], ["F", "4e", 0, 0.6724, 0.25], ["F", "8f", 0.0366, 0.1537, 0.4509], ["F", "8f", 0.1742, 0.4056, 0.1377]], "relaxed_in": "r²SCAN+U+rVV10 (U = 2.7 eV on Mo)", "starting_structure": "a calculated one from the Materials Project"}, "values": {"filled_shells": {"Mo 4d": {"electrons_per_atom": 3.1, "centre_eV": -5.18, "lower_mark_eV": -7.1, "upper_mark_eV": -0.4}, "F 2p": {"electrons_per_atom": 5.4, "centre_eV": -4.21, "lower_mark_eV": -6.4, "upper_mark_eV": -2.9}}, "shares_within_0.3_eV_of_the_valence_band_top_percent": {"Mo 4d": 51, "F 2p": 46, "the rest": 3}, "shares_within_0.3_eV_of_the_conduction_band_bottom_percent": {"Mo 4d": 70, "F 2p": 27, "the rest": 3}, "shares_of_the_highest_filled_state_percent": {"Mo 4d": 50, "F 2p": 46, "the rest": 4}, "shares_of_the_lowest_empty_state_percent": {"Mo 4d": 72, "F 2p": 26, "the rest": 3}, "other_spins_edge_below_the_valence_band_top_eV": 2.53, "other_spins_edge_above_the_conduction_band_bottom_eV": 0.53, "top_and_bottom_have_opposite_spins": false}, "ground_state": {"method": "r²SCAN+U+rVV10", "program": "our DFT code", "energy_above_hull_meV_per_atom": 61, "magnetic_order": "ferromagnetic", "kind_of_order_is_decided_in_this_method": false}, "notes_on_the_results": {"notes": ["The remaining notes are on the crystal's structure and ground state.", "The crystal's relaxation began in space group P2_1/c with 24 atoms in the primitive cell, and ended within 0.03 Å of the higher symmetry of space group C2/c.", "The crystal lies 61 meV per atom above another structure of this formula, one from the Materials Project in space group C2/m.", "The magnetic order is undecided, since the lowest states are too close to rank with confidence.", "The electrons with a U may settle in several states, and this is the lowest that a search found in this cell.", "The gap in r²SCAN+U+rVV10 may be too narrow, but a U on Mo or W can also open a gap in a crystal that is really a metal."]}, "run_times": {"this_property": ["Our DFT code, r²SCAN+U+rVV10 single point with density of states (24 atoms, 60 k-points, 528-point k-mesh for the density of states, spin-polarised): 75 s on 16 vCPUs (AMD EPYC)."]}}